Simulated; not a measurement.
{"formula": "TiRhSi", "space_group": "Pnma", "property": "phonon-limited electrical resistivity", "method": {"name": "Harmonic phonons and their coupling to the electrons by linear response in r²SCAN, without spin–orbit coupling, and then the Boltzmann equation, whose result our own script scales to the converged plasma energy", "program": "dft", "known_error": "In our tests it gave 0.35 to 1.6 times the measured resistivities of 37 compounds, and typically 0.85 times."}, "notes": ["The mesh of phonons stands for a supercell 11 Å wide. The electrons' smearing of 0.4 eV, with which the phonons were calculated, can hide a weak charge-density wave. For the sums over the Fermi surface, the phonons and their coupling were interpolated onto a much denser mesh.", "The resistivity that is given without an axis is the inverse of the conductivity's mean over directions, the mean free path is a mean too, and the plasma energy a root mean square.", "Spin fluctuations are left out, and if they are strong here they would add to the resistivity.", "In our tests on 20 superconductors, λ in r²SCAN was typically 1.5 times the value inferred from experiment."], "caution": "Some of these results are doubtful; see the notes after them.", "values": {"resistivity_300K_microohm_cm": 110, "resistivity_by_axis_300K_microohm_cm": {"a": 160, "b": 110, "c": 94}, "resistivity_rise_300K_percent_per_K": 0.38, "resistivity_77K_microohm_cm": 16, "resistivity_of_8nm_wire_along_best_of_three_axes_300K_microohm_cm": 100, "current_weighted_mean_free_path_300K_nm": 1.4, "drude_lifetime_300K_fs": 5.8, "electronic_thermal_conductivity_by_wiedemann_franz_300K_W_per_m_K": 6.4, "plasma_energy_eV": 2.7, "plasma_energy_by_axis_eV": {"a": 2.3, "b": 2.8, "c": 3.1}, "root_mean_square_fermi_speed_1e6_m_per_s": 0.22, "states_of_both_spins_at_fermi_level_per_eV_per_atom": 0.82, "electron_phonon_coupling_lambda": 0.72, "transport_electron_phonon_coupling": 0.74, "phonon_energy_below_which_half_of_the_transport_coupling_lies_meV": 19, "phonon_energy_below_which_half_of_the_resistivity_at_77K_lies_meV": 16}, "structure": {"cell": {"a": 6.258, "b": 3.804, "c": 7.222}, "sites": [["Ti", "4c", 0.0238, 0.25, 0.1838], ["Rh", "4c", 0.1515, 0.25, 0.5648], ["Si", "4c", 0.269, 0.25, 0.8797]], "relaxed_in": "r²SCAN", "starting_structure": "a calculated one from the Materials Project"}, "ground_state": {"method": "r²SCAN", "program": "dft", "energy_above_hull_meV_per_atom": 0, "magnetic_order": "none"}, "notes_on_the_results": {"notes": ["In μΩ cm, the resistivity is 1207 times the transport coupling, λ_tr, over the square of the plasma energy in eV, times 0.94 for how fully 300 K excites the phonons, and times 1.01 for the rest: the current favours the states that scatter least, and the bands change within kT of the Fermi level. The rise with temperature and the value at 77 K are by Ziman's formula, which at 77 K lay 10 to 80% above the full Boltzmann equation in our tests.", "The mean free path is so short that a real crystal's resistivity would begin to saturate, below the value given. The wire is a square one along c, the best of three directions at right angles, whose walls scatter every electron diffusely. Wires in other directions may differ: in our two tests on cubic metals, they gave up to 7% more in NiAl, and about twice as much in ReO₃.", "The mean free path isn't scaled to the converged plasma energy, and its convergence with the mesh for the Fermi surface wasn't checked. With an eighth of the points on the mesh for the Fermi surface, the resistivity comes out within 1%, and the wire's differs by under 1%. The full mesh's density of states is within 3% of the converged one. The phonons' own mesh wasn't refined. At q = (0, 0, 0.5), q = (0, 0.5, 0), q = (0, 0.5, 0.5), q = (0.5, 0, 0.5), q = (0.5, 0.5, 0) and q = (0.5, 0.5, 0.5) in the reciprocal axes of the cell that is given, where a distortion would double the primitive cell, the phonons are merely interpolated, so an instability there could be missed.", "The remaining notes are on the crystal's structure and ground state.", "Learned potentials relaxed some other structures of this formula and put them higher, and DFT didn't calculate them, so one may still be lower."]}, "run_times": {"this_property": ["r²SCAN single point (12 atoms, 48 k-points): 6 s on 4 vCPUs (Intel Xeon).", "r²SCAN single point (12 atoms, 540 k-points): 10 s on 16 vCPUs (AMD EPYC).", "r²SCAN relaxation (12 atoms, 224 k-points, 2 steps): 5 s on 16 vCPUs (AMD EPYC).", "r²SCAN DFPT electron–phonon coupling with its ground state, Boltzmann resistivity and Eliashberg equations (12 atoms, 324 k-points, 12-point q-mesh, 6,144-point fine k- and q-mesh): 46 min on 60 vCPUs (Intel Xeon).", "Together these used 46 vCPU-hours."]}}